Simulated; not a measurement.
{"formula": "CuP2Se", "space_group": "Pbca", "property": "point defect", "of": {"defect": "interstitial H"}, "method": {"name": "DD-RSH-CAM supercell at one k-point, with the atoms held where r²SCAN+rVV10 left them after a search in PBEsol, and corrected for its size", "program": "VASP 6.6.1, with our DFT code for the band gap and the permittivities, and pydefect 0.10.1 for the correction", "known_error": "Hydrogen's levels were 0.13 eV from measured ones on average in eight semiconductors."}, "notes": ["Charges from +1 to −1 were calculated, in a supercell of 128 atoms whose images lie 12.9 Å apart. There, at one mean-value k-point, away from Γ, VASP relaxed 13 defect structures with PBEsol, and then, with r²SCAN+rVV10, the best at each charge that the defect held. A relaxation stops, often at its first step in the second functional, once it is predicted to gain under 4 meV more in the first or 8 meV in the second, and that gain is counted. One that runs out of steps may have up to 50 meV left. The size correction (after Kumagai and Oba) uses a static permittivity of 10.3 to 14.8 by axis.", "Only its likeliest places were calculated, so a lower one may have been missed. Only the nearest neighbours are listed, so longer bonds may be left out.", "The remaining notes are on the crystal's structure and ground state.", "r²SCAN+rVV10 puts Cu's and Ag's filled d levels too high, so such a compound's gap is typically 0.6 to 1.1 eV too narrow, and can close."], "caution": "Some of these results are doubtful; see the notes after them.", "structure": {"cell": {"a": 5.596, "b": 6.492, "c": 16.638}, "sites": [["Cu", "8c", 0.1613, 0.0742, 0.1205], ["P", "8c", 0.1975, 0.7161, 0.4072], ["P", "8c", 0.1959, 0.52, 0.996], ["Se", "8c", 0.0095, 0.7447, 0.6807]], "relaxed_in": "r²SCAN+rVV10", "starting_structure": "a calculated one from the Materials Cloud three-dimensional crystals database, as copied in the data set Massive Atomic Diversity"}, "values": {"host_band_gap_eV": 1.51, "stable_charges": [1, -1], "transition_levels": [{"charges": "+1/-1", "above_valence_band_eV": 0.76, "below_conduction_band_eV": 0.75}]}, "ground_state": {"method": "r²SCAN+rVV10", "program": "our DFT code", "energy_above_hull_meV_per_atom": 0, "magnetic_order": "none"}, "notes_on_the_results": {"notes": ["VASP then ran DD-RSH-CAM on three of the defect's structures and on the perfect cell, with the atoms held. Those are the states that were stable in r²SCAN or might become so, and the hybrid hasn't tested any other charge. The valence-band top is the perfect cell's highest level, moved by r²SCAN's step from its k-point to the true top, and the gap of 1.5 eV is DD-RSH-CAM's by our DFT code. DD-RSH-CAM's share of exact exchange falls from 100% at short range to 8% at long range, which is the inverse of the crystal's electronic permittivity, and is half way between at 0.4 Å. In our tests DD-RSH-CAM gives Cu₂O its measured gap, but makes those of CuCl, CuBr and CuI 0.5 to 0.8 eV too wide.", "As the Fermi level rises through the gap, the defect's charge goes from +1 to −1. (+1/−1) lies 0.76 eV above the valence-band top and 0.75 eV below the conduction-band bottom. It takes more than one electron at once (negative U), and there the charge 0 lies 0.36 eV higher.", "Counting from the valence-band top, the study from r²SCAN+rVV10's energies, in HSE06's gap of 1.5 eV, has (+1/−1) at 0.71 eV. That puts (+1/−1) 0.75 eV below HSE06's conduction-band bottom.", "At a charge of +1, it has 1 Se at 1.54 Å. At a charge of −1, it has 1 P at 1.43 Å.", "At a charge of −1 at least one starting structure didn't settle, or rearranged the whole cell, and is left out."]}, "run_times": {"this_property": ["Our DFT code, r²SCAN DFPT permittivity and Born charges with their ground state (32 atoms, 40 k-points, further k-points of its own for the field's response): 2.6 min on 16 vCPUs (AMD EPYC).", "Our DFT code, RPA@r²SCAN dielectric matrix at one q-point with its ground state (32 atoms, 2 k-points, 2,522 empty bands, 100 eV screening cutoff): 2.7 min on 16 vCPUs (AMD EPYC).", "Our DFT code, DD-RSH-CAM single point (32 atoms, 30 k-points): 6.1 min on 32 vCPUs (AMD EPYC).", "Our DFT code, DD-RSH-CAM's screened stand-in single point with band energies (32 atoms, 30 k-points, bands at 4 k-points): 1.8 h on 32 vCPUs (AMD EPYC).", "Our DFT code, r²SCAN single point (32 atoms, 18 k-points): 38 s on 4 vCPUs (Intel Xeon).", "Our DFT code, r²SCAN single point (32 atoms, 72 k-points): 14 s on 16 vCPUs (AMD EPYC).", "Our DFT code, r²SCAN single point with band energies, 3 runs (32 atoms, 40 k-points): from 19 s (bands at 23 k-points) to 37 s (bands at 79 k-points) on 16 vCPUs (AMD EPYC), summing to 80 s.", "Our DFT code, HSE06 single point with band energies (32 atoms, 30 k-points, bands at 4 k-points): 69 min on 32 vCPUs (AMD EPYC).", "Our DFT code, r²SCAN single point with band energies (32 atoms, 36 k-points, bands at 4 k-points): 17 s on 16 vCPUs (AMD EPYC).", "Our DFT code, r²SCAN DFPT Γ-point phonons, permittivity and Born charges with their ground state (32 atoms, 40 k-points, further k-points of its own for the field's response): 4.0 min on 16 vCPUs (AMD EPYC).", "pydefect, finite-size charge corrections, 15 runs: 2 to 3 s each on 4 vCPUs, summing to 38 s.", "Its runs, timed or not, include those on the perfect crystal, and the semilocal search for the defect's structures."]}}